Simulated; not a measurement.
{"formula": "C8H8Cl2N4Zn", "space_group": "Ccce", "property": "effective masses", "method": {"name": "r²SCAN+rVV10 without spin–orbit coupling or phonons, as the bare bands' conductivity masses, averaged over each edge's carriers at 300 K", "program": "The DFT code and BoltzTraP2 26.3.1"}, "notes": ["The layers lie in the ac plane.", "A carrier's mass is the harmonic mean over directions.", "The distance to the next band is the least at one k-point, among the states within 0.1 eV of the edge.", "A density-of-states mass gives the effective density of states at 300 K, and can lie under the conductivity mass where a band isn't parabolic.", "The remaining notes are on the crystal's structure and ground state.", "The gap in r²SCAN+rVV10 is typically 20 to 30% too narrow, by our tests."], "caution": "Some of these results are doubtful; see the notes after them.", "values": {"electron_mass_mₑ": 3.4, "electron_masses_by_direction_mₑ": {"along b": 1.9, "along a": 5.5, "along c": 5.6}, "electron_mass_within_layers_mₑ": 5.6, "electron_density_of_states_mass_mₑ": 3.6, "effective_density_of_conduction_states_at_300_K_per_cm3": 1.7e+20, "conduction_bottom_at": "Γ", "distance_to_the_next_conduction_band_eV": 0.0, "hole_mass_mₑ": 4.0, "hole_masses_by_direction_mₑ": {"along a": 3.6, "along c": 4.2, "along b": 4.2}, "hole_mass_within_layers_mₑ": 3.9, "hole_density_of_states_mass_mₑ": 3.5, "effective_density_of_valence_states_at_300_K_per_cm3": 1.6e+20, "valence_top_at": "Γ", "distance_to_the_next_valence_band_eV": 0.04}, "structure": {"origin_choice": 2, "cell": {"a": 10.051, "b": 10.456, "c": 10.112}, "sites": [["Zn", "4a", 0, 0.25, 0.25], ["C", "16i", 0.1456, 0.171, 0.5069], ["C", "16i", 0.2423, 0.1724, 0.6047], ["N", "16i", 0.1536, 0.2487, 0.4026], ["H", "16i", 0.0616, 0.1065, 0.5127], ["H", "16i", 0.2354, 0.1096, 0.6895], ["Cl", "8f", 0, 0.0182, 0.25]], "relaxed_in": "r²SCAN+rVV10", "starting_structure": "a measured one from the Crystallography Open Database"}, "ground_state": {"method": "r²SCAN+rVV10", "program": "dft", "energy_above_hull_meV_per_atom": 248, "magnetic_order": "none"}, "notes_on_the_results": {"on_the_method": {"known_error": "We have no test on bands as narrow as its electrons' and holes', whose masses depend strongly on the functional, and whose real carriers often hop as small polarons."}}, "run_times": {"this_property": ["r²SCAN+rVV10 single point with band energies, 6 runs (46 atoms, 32 k-points): from 10 s (bands at 4 k-points) to 52 s (bands at 320 k-points) on 16 vCPUs (AMD EPYC), summing to 2.8 min.", "BoltzTraP2, band interpolation and Boltzmann transport (46 atoms, 9 bands, 262 irreducible k-points): 9 s on 4 vCPUs (AMD EPYC).", "Together these used 45 vCPU-minutes."]}}